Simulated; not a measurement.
{"formula": "Eu3ZnNb2O9", "space_group": "P-3m1", "property": "magnetic ground state among collinear orders", "method": {"name": "r²SCAN", "program": "dft", "known_error": "On compounds whose moments are Eu's in our tests, it told rightly whether a magnet has a net moment or is an antiferromagnet in 40 of 65, gave a net moment to 25 of the 51 antiferromagnets, and gave moments to all 6 that have no magnetic order. Its competing phases and elements may have used any of our builds. Put on one zero, their energies agreed within 0.13 meV per atom in nine of ten, but about one magnetic run in fifty ended in another state."}, "notes": ["The moments are spins alone, and a site's is that within a sphere whose radius is about 0.4 of its atom's shortest bond.", "A label such as Eu1 counts that element's sites, in the structure's order.", "r²SCAN can make the volume of a compound of divalent Eu 5% too small.", "r²SCAN puts europium's filled 4f states too high, so the real gap may be much wider than r²SCAN's."], "caution": "Some of these results are doubtful; see the notes after them.", "values": {"magnetic_order": "ferromagnetic", "kind_of_order_is_decided_in_this_method": true, "net_moment_μB_per_formula_unit": 21.0, "magnetisation_T": 1.27, "site_moments_μB": {"Eu1": 6.79, "Eu2": 6.8, "Nb": 0.06}, "list_of_orders": [{"order": "parallel spins", "energy_meV_per_magnetic_atom": 0}, {"order": "spins opposed in none of the Eu2–Eu2 pairs at 3.96 Å, half of the Eu1–Eu2 pairs at 4.03 Å, half at 5.64 Å, none of the Eu1–Eu1 pairs at 5.66 Å and none of the Eu2–Eu2 pairs at 5.66 Å", "energy_meV_per_magnetic_atom": 2.3}, {"order": "spins opposed in none of the Eu2–Eu2 pairs at 3.96 Å, all of the Eu1–Eu2 pairs at 4.03 Å, all at 5.64 Å, none of the Eu1–Eu1 pairs at 5.66 Å and none of the Eu2–Eu2 pairs at 5.66 Å", "energy_meV_per_magnetic_atom": 2.9}]}, "structure": {"cell": {"a": 5.656, "c": 6.953}, "sites": [["Eu", "1a", 0, 0, 0], ["Eu", "2d", "1/3", "2/3", 0.3387], ["Zn", "1b", 0, 0, 0.5], ["Nb", "2d", "1/3", "2/3", 0.8223], ["O", "3e", 0.5, 0, 0], ["O", "6i", 0.1691, 0.8309, 0.6723]], "relaxed_in": "r²SCAN", "starting_structure": "a calculated one from the Open Quantum Materials Database"}, "ground_state": {"method": "r²SCAN", "program": "dft", "energy_above_hull_meV_per_atom": 43}, "notes_on_the_results": {"notes": ["By their coarse meshes of k-points, the list's energies can be several meV off.", "The pairs that O bridges at over 140° are Eu–O–Eu at 5.64 to 5.73 Å (177 to 180°).", "This is the lowest state found from 11 collinear starts. The list's distances and energies, per Eu, are from rougher runs with fewer k-points, on the structure relaxed from parallel spins. With the full k-points, and relaxed only where that promised a gain, the best other state of short period (spins opposed in none of the Eu2–Eu2 pairs at 3.96 Å, all of Eu1–Eu2 at 4.03 Å, all at 5.64 Å, none of Eu1–Eu1 at 5.66 Å and none of Eu2–Eu2 at 5.66 Å) lies 2.9 meV per Eu higher. An order that turns over less often, as with two layers up and two down, or unevenly, as with one spin in four, lies closer to parallel spins, at +2.3 meV per Eu with the full k-points, but isn't counted as the best other state. The list leaves out further states, from +3.0 up."]}}